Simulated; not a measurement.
{"formula": "Li4Ba", "space_group": "P6_3/mmc", "property": "plasma frequency and Fermi velocity", "method": {"name": "r²SCAN", "program": "The DFT code and BoltzTraP2 26.3.1", "known_error": "In our tests on 28 metals, its plasma frequencies missed the measured ones by 13% in the median and were mostly too high, most of all in the magnets Fe and FeSn, at 1.7 and 2.6 times the measured."}, "notes": ["BoltzTraP2 interpolated the bands from 2640 irreducible k-points. The sums over the Fermi surface are at 300 K, without spin–orbit coupling. The plasma frequency is Drude's, unscreened. All electrons are taken to have one mean free path λ, which isn't calculated. Correlations that make electrons heavier are left out."], "values": {"plasma_frequency_eV": 2.7, "rms_fermi_velocity_1e5_m_per_s": 3.84, "resistivity_times_mean_free_path_1e-16_ohm_m2": 28.2, "lowest_plasma_frequency_eV": 2.41, "highest_plasma_frequency_eV": 3.21, "resistivity_times_mean_free_path_along_best_axis_1e-16_ohm_m2": 23.0, "resistivity_times_mean_free_path_along_worst_axis_1e-16_ohm_m2": 31.7}, "structure": {"cell": {"a": 10.892, "c": 8.993}, "sites": [["Li", "2a", 0, 0, 0], ["Li", "4f", "1/3", "2/3", 0.0858], ["Li", "6h", 0.9008, 0.8016, 0.25], ["Li", "12k", 0.163, 0.326, 0.0664], ["Ba", "6h", 0.5277, 0.0554, 0.25]], "relaxed_in": "r²SCAN", "starting_structure": "a measured one from the Crystallography Open Database"}, "ground_state": {"method": "r²SCAN", "program": "dft", "energy_above_hull_meV_per_atom": 0, "magnetic_order": "none"}, "notes_on_the_results": {"notes": ["The plasma frequency is 2.41 eV in the ab plane and 3.21 along c, with a root mean square of 2.70. On their own k-mesh, these sums have 0.58 states per eV and atom at the Fermi level.", "The resistivity times λ is 31.7 × 10⁻¹⁶ Ω m² in the ab plane and 23.0 along c, with a harmonic mean of 28.2."]}, "run_times": {"this_property": ["r²SCAN single point with band energies, 14 runs (30 atoms, 80 k-points): from 13 s (bands at 20 k-points) to 3.0 min (bands at 1,320 k-points) on 16 vCPUs (AMD EPYC), summing to 17 min.", "BoltzTraP2, band interpolation and Boltzmann transport, 7 runs (30 atoms, 14 bands): from 2 s (20 irreducible k-points) to 82 s (2,640 irreducible k-points) on 4 vCPUs (AMD EPYC), summing to 1.9 min.", "Together these used 4.6 vCPU-hours."]}}